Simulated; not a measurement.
{"formula": "AgAlSnSe4", "space_group": "I-4", "property": "large polarons", "method": {"name": "r²SCAN+rVV10, by Fröhlich's model and Feynman's solution of it, from the band masses, the Born charges and the vibrations at Γ, with the response to a field in r²SCAN", "program": "dft", "known_error": "In our tests on six simple semiconductors and halides, the electrons' coupling lay within 20% of the value that follows from measurements in five (listed by Devreese, arXiv:cond-mat/0004497) and was half of it in CuCl (whose measured phonon we took from memory), and holes, edges of d or f bands and compounds of Pb, Bi or Po weren't tested."}, "notes": ["Spin–orbit coupling is left out. Where an edge is made of the levels of Sn or Se, other than s levels, it can change that carrier's mass severalfold, and the other values change with the mass.", "Masses are in electron masses, at the polar phonons' energy from each band edge, and α is the Fröhlich coupling. The model leaves out short-range forces, which can trap a carrier whatever its α.", "Here k is in the reciprocal vectors of the cell that is given.", "The remaining notes are on the crystal's structure and ground state.", "r²SCAN+rVV10 puts Cu's and Ag's filled d levels too high, so such a compound's gap is typically 0.6 to 1.1 eV too narrow, and can close."], "structure": {"cell": {"a": 5.907, "c": 10.712}, "sites": [["Ag", "2a", 0, 0, 0], ["Al", "2c", 0, 0.5, 0.25], ["Sn", "2b", 0, 0, 0.5], ["Se", "8g", 0.2465, 0.2402, 0.3563]], "relaxed_in": "r²SCAN+rVV10", "starting_structure": "a calculated one from the Materials Project"}, "values": {"electron_frohlich_coupling": 0.424, "electron_polaron_binding_meV": 11, "electron_polaron_mass_m_e": 0.21, "hole_frohlich_coupling": 0.761, "hole_polaron_binding_meV": 19, "hole_polaron_mass_m_e": 0.83, "mean_longitudinal_polar_phonon_meV": 25}, "ground_state": {"method": "r²SCAN+rVV10", "program": "dft", "energy_above_hull_meV_per_atom": 14, "magnetic_order": "none"}, "notes_on_the_results": {"notes": ["ε∞ is 7.10 and ε₀ is 9.72, and 1/ε∞ − 1/ε₀, as a mean over directions, is 0.0379. The longitudinal polar modes that screen most lie between 8 and 47 meV. One mean stands for them only roughly.", "Electrons, at Γ: the conductivity mass is 0.20, and α uses ⟨√m⟩² = 0.20. Summed over the polar modes, α is 0.42, and with a mean phonon of 25 meV the length √(ħ/2mω) is 27.6 Å. The polaron is bound by 10.5 meV, and its mass is 0.21.", "Holes, at Γ: the conductivity mass is 0.72, and α uses ⟨√m⟩² = 0.66, over 2 bands. Summed over the polar modes, α is 0.76, and with a mean phonon of 25 meV the length √(ħ/2mω) is 15.3 Å. The polaron is bound by 19.0 meV, and its mass is 0.83. By direction and band, the masses run from about 0.15 to 2.8 or more, so one mass stands for them only roughly. Another valley at a point near k = (0.61, 0.03, 0), 0.11 eV further from the gap, is left out."]}, "run_times": {"this_property": ["r²SCAN+rVV10 finite-difference Γ-point phonons with their ground state (7 atoms, 75 k-points): 38 s on 16 vCPUs (AMD EPYC).", "r²SCAN DFPT permittivity and Born charges with their ground state (7 atoms, 75 k-points, 6×6×6 k-mesh for the density and further k-points of its own for the field's response): 30 s on 16 vCPUs (AMD EPYC).", "r²SCAN+rVV10 single point with band energies, 4 runs (7 atoms, 4×4×4 k-mesh): from 10 s (bands at 10 k-points) to 17 s (bands at 49 k-points) on 4 vCPUs, summing to 55 s.", "Together these used 22 vCPU-minutes."]}}